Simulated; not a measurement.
{"formula": "YZnAl2", "space_group": "Cmcm", "property": "Bader charges", "method": {"name": "r²SCAN, with Bader's analysis of an all-electron density by linearised augmented plane waves (LAPW), on the structure that was relaxed by PAW", "program": "The DFT code, after a first analysis in the DFT code", "known_error": "LAPW is used since a first analysis by PAW showed a very flat density between the atoms. There a small change of the density can create, remove or multiply the electrons outside the atoms, and the DFT code warns that even a small error or strain can change an atom's charge by over 1 e. We give no figure for LAPW's own error, and these values are for one functional, one volume and one k-mesh, and for its default basis. A larger basis can still change or remove a faint maximum."}, "notes": ["Sites are numbered by element in the order of the structure's list, and are given only where an element's atoms differ by 0.05 e or more.", "A Bader charge is not an oxidation state: in a salt it's usually smaller, and in an alloy it also counts how the atoms share the space.", "Our own script averages the atoms' charges, and gives any maximum of the density on a bond between two like atoms of a non-metal or metalloid to those atoms.", "Electrons between the atoms, as in an electride, count as an atom's unless the density has a maximum there."], "values": {"mean_charges_e": {"Y": 1.55, "Zn": -1.88, "Al": 0.16}, "charges_of_unlike_sites_e": {"Y1": 1.59, "Y2": 1.51, "Al1": 0.03, "Al2": 0.06, "Al3": 0.28}, "mean_basin_volumes_Å3": {"Y": 16.7, "Zn": 24.8, "Al": 17.9}}, "structure": {"cell": {"a": 4.268, "b": 16.124, "c": 8.984}, "sites": [["Y", "4a", 0, 0, 0], ["Y", "4c", 0, 0.1928, 0.25], ["Zn", "8f", 0, 0.3556, 0.5259], ["Al", "4c", 0, 0.3926, 0.25], ["Al", "4c", 0, 0.5511, 0.25], ["Al", "8f", 0, 0.1937, 0.6]], "relaxed_in": "r²SCAN", "starting_structure": "a calculated one from the Alexandria database"}, "ground_state": {"method": "r²SCAN", "program": "dft", "energy_above_hull_meV_per_atom": 43, "magnetic_order": "none"}, "notes_on_the_results": {"notes": ["LAPW finds no maxima of the density that belong to no atom, but a small change of the density could create some.", "A run by PAW on the same build, with a cutoff of 700 eV, has no electrons outside the atoms, and the same charges within 0.03 e."]}, "run_times": {"this_property": ["r²SCAN single point with Bader charges (16 atoms, 270 k-points): 25 s on 16 vCPUs (AMD EPYC).", "r²SCAN all-electron LAPW single point with Bader charges (16 atoms, 270 k-points): 3.8 min on 4 vCPUs (Intel Xeon).", "r²SCAN single point with Bader charges (16 atoms, 270 k-points, 700 eV cutoff): 50 s on 4 vCPUs (Intel Xeon).", "Together these used 25 vCPU-minutes."]}}